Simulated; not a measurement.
{"formula": "Na3AgU2Te6", "space_group": "C2/m", "property": "effective masses", "method": {"name": "r²SCAN+rVV10 without spin–orbit coupling or phonons, as the bare bands' conductivity masses, averaged over each edge's carriers at 300 K", "program": "The DFT code and BoltzTraP2 26.3.1", "known_error": "We have no test on magnets or on bands as narrow as its holes', whose masses depend strongly on the functional, and whose real carriers often hop as small polarons."}, "notes": ["A carrier's mass is the harmonic mean over directions.", "The distance to the next band is the least at one k-point, among the states within 0.1 eV of the edge.", "The moments are held in their order, which a real crystal may have lost at 300 K. Another order, even of nearly the same energy, can halve or double a heavy mass.", "In reality an actinide's 5f bands are much changed by spin–orbit coupling and by correlation, which are left out, so the figures for any edge that is made of them are only a rough guide.", "The remaining notes are on the crystal's structure and ground state.", "A partly filled 5f shell has several states in r²SCAN, and a calculation can end in one that is up to 0.1 eV per atom above the lowest, with another gap and another ranking of the magnetic orders.", "The ground state's moments on uranium are the spins alone, without the orbital moments that spin–orbit coupling brings. The real moments on uranium, and their order, may be quite different, or they may vanish.", "r²SCAN+rVV10 can choose the wrong magnetic order, or give one to a crystal that really has none."], "caution": "Some of these results are doubtful; see the notes after them.", "structure": {"cell": {"a": 7.576, "b": 13.204, "c": 7.836, "beta": 108.87}, "sites": [["Na", "2a", 0, 0, 0], ["Na", "4g", 0, 0.3343, 0], ["Ag", "2d", 0, 0.5, 0.5], ["U", "4h", 0, 0.1666, 0.5], ["Te", "4i", 0.2414, 0, 0.7373], ["Te", "8j", 0.247, 0.3314, 0.7338]], "relaxed_in": "r²SCAN+rVV10", "starting_structure": "a calculated one from the Alexandria database"}, "values": {"electron_mass_mₑ": 2.7, "electron_masses_by_direction_mₑ": {"along a": 1.4, "along b": 2.7, "normal to the ab plane": 34}, "electron_density_of_states_mass_mₑ": 4.9, "effective_density_of_conduction_states_at_300_K_per_cm3": 2.7e+20, "distance_to_the_next_conduction_band_of_its_spin_eV": 0.0, "hole_mass_mₑ": 6.0, "hole_masses_by_direction_mₑ": {"at 4° from a": 3.6, "along b": 5.4, "at 4° from the normal to the ab plane": 31}, "hole_density_of_states_mass_mₑ": 6.8, "effective_density_of_valence_states_at_300_K_per_cm3": 4.4e+20, "distance_to_the_next_valence_band_of_its_spin_eV": 0.0}, "ground_state": {"method": "r²SCAN+rVV10", "program": "dft", "energy_above_hull_meV_per_atom": 38, "magnetic_order": "antiferromagnetic"}, "notes_on_the_results": {"notes": ["The gap of these bands, 0.33 eV, is well under HSE06's, 1.44, so their edges may be other states than the real ones, or have other shapes.", "The magnetic cell is twice as large as the crystal's primitive cell. That folds the bands, so the next band can be the same one, brought from another wavevector.", "The remaining notes are on the crystal's structure and ground state.", "The ground state's band edges weren't searched for again with spin–orbit coupling, so its gap with that may be too wide.", "In r²SCAN+rVV10, a gap as narrow as this crystal's is often half the real one, or less."]}, "run_times": {"this_property": ["r²SCAN+rVV10 single point with band energies, 6 runs (24 atoms, 72 k-points, spin-polarised): from 1.9 min (bands at 2 k-points) to 9.3 min (bands at 320 k-points) on 16 vCPUs (Intel Xeon), summing to 30 min.", "BoltzTraP2, band interpolation and Boltzmann transport (24 atoms, 16 bands, 429 irreducible k-points): 6 s on 4 vCPUs (AMD EPYC).", "Together these used 7.9 vCPU-hours."]}}